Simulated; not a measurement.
{"formula": "La3NS3", "space_group": "Pnma", "property": "phonon spectrum", "method": {"name": "harmonic phonons by finite displacements in r²SCAN", "program": "The DFT code for the forces and phonopy 4.13 for the interpolation, with our own scripts for the force constants and sums", "known_error": "In our tests of r²SCAN on insulators without moments, the highest optical frequency at Γ, without any longitudinal shift, was typically 1.3% from the measured one (91 crystals) and the entropy at 298 K 1.2% (62), with nine in ten within about 6 and 4%, but one soft polar mode was 30% too low."}, "notes": ["The force constants are from frozen waves at 9 distinct wavevectors, on a superlattice that is at least 16 Å across.", "The LO–TO splitting is from Born charges and ε∞ found by perturbation theory with r²SCAN.", "The optical frequencies at Γ are without the shift of the longitudinal modes.", "The sums over the modes are given whether or not the crystal survives to each temperature, and leave out anharmonicity and thermal expansion.", "An instability between the calculated wavevectors could be missed, as could a weak one to a uniform strain.", "The Debye temperature is that of a Debye spectrum with the same mean frequency, and can lie far from the usual one, which rests on the sound waves.", "The dispersion's lines are in the reciprocal axes of the conventional cell, and run from Γ up to the wave that doubles the primitive cell. A point with * is interpolated, which is least sure for the lowest branches, and can make a real mode imaginary. At ζ = 0 the longitudinal modes have their shift for that direction.", "Wavevectors q are in the reciprocal axes of the conventional cell.", "The remaining notes are on the crystal's structure and ground state.", "The gap in r²SCAN is typically 20 to 30% too narrow, by our tests."], "values": {"has_imaginary_modes": false, "highest_frequency_cm-1": 513, "optical_frequencies_at_gamma_cm-1": [43, 47, 50, 50, 52, 57, 59, 67, 71, 76, 77, 80, 81, 86, 89, 90, 93, 99, 101, 101, 102, 104, 124, 124, 125, 129, 129, 140, 143, 144, 155, 157, 164, 165, 167, 169, 175, 176, 179, 179, 180, 180, 184, 185, 186, 190, 191, 194, 196, 200, 201, 203, 212, 212, 213, 214, 218, 218, 225, 226, 227, 234, 240, 251, 256, 261, 280, 283, 285, 338, 339, 339, 341, 414, 420, 431, 454, 462, 475, 492, 504], "highest_longitudinal_frequency_at_gamma_cm-1": 513, "frequencies_at_zone_boundary_cm-1": {"q = (0, 0, 1/2)": [28, 28, 33, 33, 50, 50, 51, 51, 56, 56, 62, 62, 71, 71, 82, 82, 89, 89, 94, 94, 100, 100, 102, 102, 111, 111, 119, 119, 133, 133, 148, 148, 154, 154, 158, 158, 169, 169, 171, 171, 177, 177, 182, 182, 184, 184, 188, 188, 190, 190, 197, 197, 201, 201, 213, 213, 215, 215, 216, 216, 216, 216, 233, 233, 245, 245, 258, 258, 276, 276, 285, 285, 338, 338, 340, 340, 415, 415, 461, 461, 471, 471, 508, 508], "q = (1/2, 0, 0)": [30, 30, 30, 30, 44, 44, 52, 52, 58, 58, 70, 70, 77, 77, 82, 82, 88, 88, 89, 89, 100, 100, 101, 101, 114, 114, 122, 122, 129, 129, 141, 141, 147, 147, 159, 159, 167, 167, 175, 175, 178, 178, 184, 184, 185, 185, 189, 189, 193, 193, 198, 198, 201, 201, 206, 206, 212, 212, 215, 215, 218, 218, 231, 231, 248, 248, 257, 257, 274, 274, 290, 290, 339, 339, 340, 340, 428, 428, 439, 439, 490, 490, 498, 498], "q = (1/2, 0, 1/2)": [38, 38, 40, 40, 42, 42, 42, 42, 54, 54, 73, 73, 80, 80, 83, 83, 86, 86, 87, 87, 101, 101, 101, 101, 110, 110, 116, 116, 135, 135, 145, 145, 154, 154, 157, 157, 163, 163, 177, 177, 178, 178, 178, 178, 185, 185, 188, 188, 193, 193, 196, 196, 203, 203, 206, 206, 215, 215, 215, 215, 216, 216, 231, 231, 254, 254, 256, 256, 279, 279, 283, 283, 339, 339, 340, 340, 426, 426, 444, 444, 492, 492, 494, 494], "q = (0, 1/2, 0)": [68, 68, 73, 73, 77, 77, 82, 82, 82, 82, 90, 90, 91, 91, 99, 99, 102, 102, 109, 109, 121, 121, 126, 126, 134, 134, 137, 137, 152, 152, 153, 153, 157, 157, 157, 157, 161, 161, 167, 167, 179, 179, 182, 182, 183, 183, 185, 185, 196, 196, 204, 204, 208, 208, 211, 211, 217, 217, 219, 219, 225, 225, 230, 230, 240, 240, 245, 245, 255, 255, 260, 260, 379, 379, 385, 385, 414, 414, 417, 417, 449, 449, 462, 462], "q = (0, 1/2, 1/2)": [70, 70, 71, 71, 78, 78, 79, 79, 84, 84, 91, 91, 94, 94, 95, 95, 105, 105, 106, 106, 117, 117, 125, 125, 135, 135, 140, 140, 153, 153, 153, 153, 158, 158, 159, 159, 160, 160, 167, 167, 176, 176, 179, 179, 184, 184, 188, 188, 197, 197, 204, 204, 210, 210, 212, 212, 216, 216, 216, 216, 226, 226, 232, 232, 241, 241, 243, 243, 257, 257, 259, 259, 379, 379, 385, 385, 414, 414, 416, 416, 450, 450, 463, 463], "q = (1/2, 1/2, 0)": [71, 71, 71, 71, 80, 80, 80, 80, 85, 85, 85, 85, 99, 99, 99, 99, 104, 104, 104, 104, 124, 124, 124, 124, 133, 133, 133, 133, 153, 153, 153, 153, 159, 159, 159, 159, 163, 163, 163, 163, 180, 180, 180, 180, 184, 184, 184, 184, 202, 202, 202, 202, 208, 208, 208, 208, 220, 220, 220, 220, 227, 227, 227, 227, 247, 247, 247, 247, 253, 253, 253, 253, 382, 382, 382, 382, 415, 415, 415, 415, 456, 456, 456, 456], "q = (1/2, 1/2, 1/2)": [71, 71, 71, 71, 79, 79, 79, 79, 86, 86, 86, 86, 97, 97, 97, 97, 105, 105, 105, 105, 121, 121, 121, 121, 136, 136, 136, 136, 154, 154, 154, 154, 158, 158, 158, 158, 163, 163, 163, 163, 177, 177, 177, 177, 185, 185, 185, 185, 201, 201, 201, 201, 213, 213, 213, 213, 215, 215, 215, 215, 228, 228, 228, 228, 248, 248, 248, 248, 252, 252, 252, 252, 382, 382, 382, 382, 415, 415, 415, 415, 456, 456, 456, 456]}, "dispersion_cm-1": {"(ζ, 0, 0)": {"ζ = 0": [0, 0, 0, 43, 47, 50, 51, 52, 57, 59, 67, 71, 76, 77, 80, 81, 86, 89, 90, 93, 99, 101, 101, 102, 104, 124, 125, 126, 129, 129, 140, 144, 147, 155, 157, 164, 165, 167, 175, 176, 179, 179, 180, 180, 184, 185, 186, 190, 191, 194, 194, 196, 200, 201, 205, 212, 212, 213, 214, 218, 218, 225, 227, 234, 240, 251, 253, 261, 267, 283, 285, 294, 338, 339, 339, 341, 414, 431, 434, 454, 475, 492, 500, 504], "ζ = 1/4*": [15, 16, 23, 41, 43, 51, 51, 53, 53, 60, 69, 72, 73, 78, 82, 83, 86, 87, 90, 92, 99, 101, 101, 102, 106, 120, 123, 126, 127, 134, 135, 144, 147, 152, 157, 162, 166, 167, 176, 176, 177, 179, 182, 182, 184, 185, 186, 192, 194, 194, 195, 196, 199, 201, 205, 211, 212, 212, 213, 218, 218, 219, 230, 233, 243, 252, 253, 260, 269, 279, 287, 293, 338, 339, 339, 340, 420, 430, 434, 450, 480, 493, 499, 500], "ζ = 1/2": [30, 30, 30, 30, 44, 44, 52, 52, 58, 58, 70, 70, 77, 77, 82, 82, 88, 88, 89, 89, 100, 100, 101, 101, 114, 114, 122, 122, 129, 129, 141, 141, 147, 147, 159, 159, 167, 167, 175, 175, 178, 178, 184, 184, 185, 185, 189, 189, 193, 193, 198, 198, 201, 201, 206, 206, 212, 212, 215, 215, 218, 218, 231, 231, 248, 248, 257, 257, 274, 274, 290, 290, 339, 339, 340, 340, 428, 428, 439, 439, 490, 490, 498, 498]}, "(0, ζ, 0)": {"ζ = 0": [0, 0, 0, 43, 47, 50, 50, 52, 57, 59, 67, 71, 76, 77, 80, 81, 86, 89, 90, 93, 99, 101, 102, 103, 104, 124, 124, 125, 129, 129, 140, 143, 144, 155, 157, 164, 165, 167, 169, 175, 176, 179, 179, 180, 180, 184, 186, 190, 191, 194, 196, 200, 201, 203, 212, 212, 213, 214, 215, 218, 225, 226, 227, 234, 240, 251, 256, 261, 261, 280, 283, 285, 338, 339, 341, 414, 420, 431, 434, 454, 461, 475, 492, 504], "ζ = 1/4*": [46, 53, 55, 62, 63, 63, 66, 69, 76, 76, 78, 81, 85, 85, 86, 93, 97, 105, 107, 107, 118, 120, 122, 122, 123, 127, 128, 134, 135, 137, 137, 138, 145, 152, 155, 156, 164, 166, 169, 169, 172, 173, 175, 177, 180, 183, 187, 192, 198, 199, 201, 204, 205, 205, 207, 208, 216, 217, 220, 220, 226, 228, 229, 229, 244, 246, 246, 246, 249, 250, 268, 272, 386, 386, 388, 396, 415, 418, 429, 434, 452, 459, 469, 470], "ζ = 1/2": [68, 68, 73, 73, 77, 77, 82, 82, 82, 82, 90, 90, 91, 91, 99, 99, 102, 102, 109, 109, 121, 121, 126, 126, 134, 134, 137, 137, 152, 152, 153, 153, 157, 157, 157, 157, 161, 161, 167, 167, 179, 179, 182, 182, 183, 183, 185, 185, 196, 196, 204, 204, 208, 208, 211, 211, 217, 217, 219, 219, 225, 225, 230, 230, 240, 240, 245, 245, 255, 255, 260, 260, 379, 379, 385, 385, 414, 414, 417, 417, 449, 449, 462, 462]}, "(0, 0, ζ)": {"ζ = 0": [0, 0, 0, 43, 47, 50, 50, 52, 57, 59, 67, 71, 76, 77, 81, 82, 86, 89, 90, 93, 99, 101, 101, 102, 105, 124, 124, 125, 129, 133, 140, 143, 144, 157, 161, 165, 167, 169, 175, 176, 177, 179, 179, 180, 180, 184, 185, 186, 191, 194, 196, 200, 201, 203, 207, 212, 212, 213, 214, 218, 218, 226, 227, 234, 240, 248, 256, 261, 272, 280, 283, 285, 338, 339, 339, 341, 414, 420, 454, 461, 469, 475, 504, 513], "ζ = 1/4*": [15, 17, 26, 40, 45, 48, 51, 52, 54, 63, 65, 68, 72, 74, 78, 85, 89, 90, 91, 93, 99, 100, 101, 102, 106, 119, 122, 123, 129, 135, 144, 145, 148, 156, 159, 162, 168, 170, 172, 174, 176, 179, 181, 181, 182, 185, 186, 187, 190, 193, 196, 199, 201, 202, 209, 212, 214, 214, 214, 217, 218, 221, 231, 234, 242, 248, 256, 260, 273, 278, 284, 285, 338, 339, 340, 341, 414, 418, 457, 464, 466, 475, 505, 511], "ζ = 1/2": [28, 28, 33, 33, 50, 50, 51, 51, 56, 56, 62, 62, 71, 71, 82, 82, 89, 89, 94, 94, 100, 100, 102, 102, 111, 111, 119, 119, 133, 133, 148, 148, 154, 154, 158, 158, 169, 169, 171, 171, 177, 177, 182, 182, 184, 184, 188, 188, 190, 190, 197, 197, 201, 201, 213, 213, 215, 215, 216, 216, 216, 216, 233, 233, 245, 245, 258, 258, 276, 276, 285, 285, 338, 338, 340, 340, 415, 415, 461, 461, 471, 471, 508, 508]}}, "density_of_states": {"bin_width_cm-1": 40, "percent_of_modes": [1, 12, 15, 14, 17, 16, 9, 0, 1, 4, 4, 4, 1]}, "mean_frequency_cm-1": 194, "mean_frequency_by_element_cm-1": {"La": 117, "N": 399, "S": 203}, "debye_temperature_of_the_mean_frequency_K": 372, "widest_gap_cm-1": 44, "branch_groups": [{"branches": 72, "range_cm-1": [0, 294], "kinetic_energy_percent": {"La": 50, "S": 49}}, {"branches": 12, "range_cm-1": [338, 513], "kinetic_energy_percent": {"N": 89}}], "zero_point_energy_meV_per_atom": 36.1, "vibrational_free_energy_meV_per_atom": {"50 K": 36, "100 K": 32, "200 K": 14, "298 K": -14, "600 K": -142, "1000 K": -371}, "vibrational_entropy_J_per_K_mol_atoms": {"50 K": 3.4, "100 K": 10.7, "200 K": 23.1, "298 K": 31.8, "600 K": 48.4, "1000 K": 61.0}, "isochoric_heat_capacity_J_per_K_mol_atoms": {"50 K": 6.7, "100 K": 14.5, "200 K": 20.8, "298 K": 22.8, "600 K": 24.4, "1000 K": 24.7}, "isochoric_specific_heat_at_298_K_J_per_g_K": 0.303, "mean_on_site_force_constant_N_per_m": {"La": 139, "N": 137, "S": 84}, "rms_displacement_along_one_axis_at_298_K_Å": {"La": 0.087, "N": 0.091, "S": 0.099}, "rms_displacement_along_one_axis_at_0_K_Å": {"La": 0.036, "N": 0.059, "S": 0.054}, "rms_displacement_by_axis_at_298_K_Å": {"La": {"a": 0.093, "b": 0.082, "c": 0.086}, "N": {"a": 0.095, "b": 0.09, "c": 0.088}, "S": {"a": 0.103, "b": 0.095, "c": 0.101}}}, "structure": {"cell": {"a": 12.317, "b": 4.165, "c": 13.268}, "sites": [["La", "4c", 0.0364, 0.25, 0.1522], ["La", "4c", 0.0913, 0.25, 0.626], ["La", "4c", 0.226, 0.25, 0.8693], ["N", "4c", 0.0525, 0.25, 0.7978], ["S", "4c", 0.0751, 0.25, 0.3925], ["S", "4c", 0.2681, 0.25, 0.203], ["S", "4c", 0.3579, 0.25, 0.5003]], "relaxed_in": "r²SCAN", "starting_structure": "a calculated one from the Materials Project"}, "ground_state": {"method": "r²SCAN", "program": "dft", "energy_above_hull_meV_per_atom": 0, "magnetic_order": "none"}, "notes_on_the_results": {"notes": ["The zone's boundary is listed only where a wave doubles the cell. The softest mode there has 82% of its kinetic energy on La and 16% on S, and moves the atoms mostly along a."]}, "run_times": {"this_property": ["r²SCAN single point, 115 runs: from 27 s (28 atoms, 48 k-points) to 99 s (56 atoms, 24 k-points) on 16 vCPUs (AMD EPYC), summing to 1.9 h.", "r²SCAN single point, 42 runs (112 atoms, 12 k-points): 1.7 to 2.8 min each on 16 vCPUs, summing to 94 min.", "r²SCAN DFPT permittivity and Born charges with their ground state (28 atoms, 24 k-points, further k-points of its own for the field's response): 75 s on 16 vCPUs (AMD EPYC).", "phonopy, phonon spectrum and thermal properties from given force constants (28 atoms): 6 s on 4 vCPUs (AMD EPYC).", "phonopy, phonon density of states from given force constants (28 atoms): 3 s on 4 vCPUs (AMD EPYC).", "phonopy, phonon dispersion from given force constants (28 atoms): 2 s on 4 vCPUs (AMD EPYC).", "Together these used 56 vCPU-hours."]}}